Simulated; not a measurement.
{"formula": "La2Cu4AuGa3", "space_group": "P-4m2", "property": "electric field gradients and quadrupole couplings", "method": {"name": "r²SCAN", "program": "dft", "known_error": "These runs use's own PAW data, which differ from the ground state's."}, "notes": ["The gradients are for atoms at rest. Vzz is the tensor's principal value of largest size. A coupling is the size of eQVzz/h, for the isotope's tabulated quadrupole moment Q (Stone, IAEA, INDC(NDS)-0833, 2021). A site's number counts its element's sites in the structure's order.", "Spin–orbit coupling is left out, which can move the gradients at and beside Au. In our tests it moved some heavy elements' by next to nothing, and Bi's in Bi₂Se₃ by over half."], "structure": {"cell": {"a": 4.346, "c": 9.871}, "sites": [["La", "2g", 0, 0.5, 0.2469], ["Cu", "1a", 0, 0, 0], ["Cu", "1b", 0.5, 0.5, 0], ["Cu", "2g", 0, 0.5, 0.6357], ["Au", "1c", 0.5, 0.5, 0.5], ["Ga", "1d", 0, 0, 0.5], ["Ga", "2g", 0, 0.5, 0.8808]], "relaxed_in": "r²SCAN", "starting_structure": "a calculated one from the Alexandria database"}, "values": {"sites": {"La": {"Vzz_1e21_V_per_m2": -4.51, "asymmetry": 0.28, "isotope": "139La", "quadrupole_coupling_size_MHz": 22.4, "highest_NQR_line_MHz": 4.77}, "Cu1": {"Vzz_1e21_V_per_m2": 0.84, "asymmetry": 0.0, "isotope": "63Cu", "quadrupole_coupling_size_MHz": 4.46, "highest_NQR_line_MHz": 2.23}, "Cu2": {"Vzz_1e21_V_per_m2": 0.63, "asymmetry": 0.0, "isotope": "63Cu", "quadrupole_coupling_size_MHz": 3.36, "highest_NQR_line_MHz": 1.68}, "Cu3": {"Vzz_1e21_V_per_m2": 1.29, "asymmetry": 0.77, "isotope": "63Cu", "quadrupole_coupling_size_MHz": 6.85, "highest_NQR_line_MHz": 3.74}, "Au": {"Vzz_1e21_V_per_m2": 21.9, "asymmetry": 0.0, "Vzz_axis": "along c", "isotope": "197Au", "quadrupole_coupling_size_MHz": 290, "highest_NQR_line_MHz": 145}, "Ga1": {"Vzz_1e21_V_per_m2": -4.94, "asymmetry": 0.0, "isotope": "69Ga", "quadrupole_coupling_size_MHz": 20.4, "highest_NQR_line_MHz": 10.2}, "Ga2": {"Vzz_1e21_V_per_m2": -0.28, "asymmetry": 0.72, "isotope": "69Ga", "quadrupole_coupling_size_MHz": 1.16, "highest_NQR_line_MHz": 0.627}}}, "ground_state": {"method": "r²SCAN", "program": "dft", "energy_above_hull_meV_per_atom": 65, "magnetic_order": "none"}, "notes_on_the_results": {"notes": ["By Löwdin's projections in the DFT code, Au's d orbitals hold 9.65 electrons, and dxy + dx²−y² − (dxz + dyz)/2 − dz² is 0.00, with z along the axis of Vzz. These counts move charge from anions to cations, so they compare only between sites with like neighbours, and to about 0.03 electron. A positive imbalance makes Vzz more positive, but uneven p orbitals, which aren't counted, often outweigh it.", "The gradient at Au is less sure than the known error says. Those of linear gold(I) were 11 to 38% too small, and those of square-planar gold(III) up to 1.9 mm/s off, most of all where the measured one is near zero.", "At La, Cu1, Cu2, Cu3, Ga1 and Ga2, a coarser mesh of k-points may change the gradient by up to a quarter, or by 0.04 × 10²¹ V/m² where it is small."]}, "run_times": {"this_property": ["r²SCAN single point with electric field gradients (10 atoms, 2,250 k-points): 5.3 min on 4 vCPUs (Intel Xeon).", "r²SCAN single point with electric field gradients on a coarser k-mesh as a check (10 atoms, 968 k-points): 60 s on 4 vCPUs (Intel Xeon).", "r²SCAN single point (10 atoms, 486 k-points): 2.1 min on 4 vCPUs (Intel Xeon).", "Together these used 33 vCPU-minutes."]}}